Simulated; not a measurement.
{"material": "amorphous SiO₂/largely crystalline HfO₂ with an oxide layer of 50% Ca and 50% Po", "family": "dipole layers between amorphous silica and largely crystalline hafnia", "design": {"dopant": "Ca", "codopant": "Po", "share": 50}, "added_cations_1e14_per_cm2": {"Ca": 3.63, "Po": 3.63}, "method": "Learned potentials made this structure. NEP89 quenched the two films, and PET-MAD relaxed them, and then, with every mass set to 25 u, melted the middle of the stack at 5000 K, held it at 3200 K for 4.5 ps, cooled it to 1400 K in 9 ps and then to 100 K, and relaxed it. r²SCAN at 500 eV (PAW, Γ point, dipole correction) then relaxed it for up to 12 steps, towards 0.12 eV/Å. Atoms tagged 0 stayed where the potentials put them, and those tagged 2 moved as one body. The undoped stacks' and crystalline oxides' values were calculated beforehand in the DFT code, with the same PAW files. A threshold shift is the vacuum step of a blank, which is the same stack with a layer of HfO₂, less this stack's.", "check_against_measurements": "This method missed its check: for six elements, differences between mean shifts were 0.32 V off, where 0.25 was allowed and predicting no change gives 0.44. That supports a large change's direction, and not its size. The other quantities are unchecked. No measured shift was compared for Ca. No measured shift was compared for Po.", "limits": "There is no silicon channel, gate metal or fixed charge, and the layer was put at the interface by hand. The potentials have no explicit long-range electrostatics. PET-MAD's energies favour large dipoles more than r²SCAN's do, so it probably exaggerates differences between layers. The slab's free faces can set its gap. The melt's height is fixed by an assumed volume for each oxide, which the added thickness mostly repeats.", "note": "This is one small glass. Its step scatters from glass to glass by 0.6 to 1.2 V, depending on the layer, so only the mean of many is a prediction. A state's shares are as the DFT code divides it among the atoms, and another division would give other shares.", "zero_of_the_shifts": "The blank only adds HfO₂ to HfO₂, which should shift nothing, yet its vacuum step lies 0.26 ± 0.05 V from that of the stack with no layer, for an unknown cause. So the zero of these shifts is unsure by about that much, and those from the blank were mostly more negative than the measured ones.", "threshold_shift_of_all_cells_V": {"mean": -0.968, "standard_error": 0.074, "cells": 127, "mean_from_the_stack_with_no_layer": -0.707}, "r2SCAN": {"vacuum_step_hafnia_less_silica_eV": -0.713, "slab_gap_eV": 3.448, "highest_filled_state_shares": {"Si": 0.0, "O": 0.95, "Hf": 0.04, "Ca": 0.01, "Po": 0.0}, "lowest_empty_state_shares": {"Si": 0.01, "O": 0.47, "Hf": 0.04, "Ca": 0.01, "Po": 0.47}, "threshold_shift_V": -1.379, "largest_force_left_eV_per_angstrom": 0.119, "dopants": {"Ca": {"effective_coordination_number": 5.22, "oxygen_bond_angstrom": 2.313, "share_of_its_oxygens_on_Si": 0.27, "share_of_its_oxygens_on_Hf": 0.73}, "Po": {"effective_coordination_number": 3.31, "oxygen_bond_angstrom": 2.049, "share_of_its_oxygens_on_Si": 0.43, "share_of_its_oxygens_on_Hf": 0.5}}, "Si_O_Si_bridges": 42, "oxygens_on_one_Si": 12, "O_O_bonds": 0}, "structure_from_the_learned_potentials": {"cell_angstrom": [10.5, 10.5, 29.0], "elements": "Si O Si Si Si O O O O Si O O Si O O O O O Si O O Si O O Si Si O Si O Si O O O O Si O O Si O Si O O O Si Si O Si Si Si O Si O O O Si O O O O O O O O Si O O O O O Si O O O Hf Hf Hf Hf Hf Hf O Hf O Hf O O O O O Hf Hf O O O O Hf O O O Hf O O O O O Hf O O O O Hf Hf Hf Hf O O O O O O O O Hf O Hf O O O Hf O O O O Hf O O O O Hf O Hf O O Hf O Ca O O O Po Po Ca O Po O O O Ca O O Po O Ca O O", "tags": "11110110001110111110001100100110001001000111100100111100011001000011011112122121111121212221122221111212121121221211221111211221112211222222122211111111111111111111", "positions_angstrom": [[7.923, 6.09, 13.333], [9.138, 7.102, 12.976], [6.39, 7.824, 11.563], [2.276, 7.271, 9.471], [8.864, 7.868, 6.337], [9.574, 2.108, 12.223], [1.372, 6.044, 10.015], [5.533, 2.681, 6.674], [7.373, 4.471, 6.034], [2.384, 2.802, 8.89], [5.351, 3.693, 19.878], [9.293, 3.69, 10.129], [3.249, 3.667, 12.875], [10.433, 10.126, 8.565], [4.599, 10.064, 10.407], [8.73, 1.211, 9.815], [9.151, 8.129, 10.426], [3.006, 1.506, 9.64], [8.053, 7.475, 9.407], [9.747, 3.645, 5.385], [7.304, 3.575, 8.478], [9.928, 2.061, 5.765], [3.472, 4.372, 14.315], [7.052, 6.318, 14.715], [4.35, 5.27, 8.794], [6.373, 3.944, 7.185], [2.579, 8.368, 10.609], [0.784, 9.171, 7.553], [3.167, 4.187, 8.675], [10.139, 5.499, 16.406], [0.286, 4.824, 12.044], [6.188, 0.344, 5.655], [8.029, 0.079, 7.501], [1.421, 7.861, 8.238], [1.436, 4.695, 10.891], [2.064, 2.247, 7.426], [4.922, 0.519, 8.008], [5.627, 3.318, 10.937], [10.311, 8.581, 6.416], [8.949, 4.845, 6.167], [3.718, 6.763, 8.874], [0.756, 8.352, 17.076], [6.784, 6.351, 12.176], [8.54, 4.506, 9.0], [4.497, 0.874, 9.511], [1.906, 10.106, 6.87], [2.13, 1.106, 6.293], [8.642, 2.437, 10.906], [5.07, 1.144, 6.508], [5.334, 5.141, 7.526], [3.741, 9.159, 11.453], [4.855, 8.06, 11.984], [5.451, 2.074, 9.936], [8.075, 5.885, 9.627], [7.746, 10.481, 5.895], [3.649, 1.097, 5.71], [9.071, 6.394, 5.662], [5.231, 4.7, 10.121], [4.687, 3.11, 12.275], [9.815, 1.931, 7.394], [0.899, 1.515, 5.294], [3.169, 9.942, 12.678], [9.45, 4.824, 7.724], [9.256, 0.728, 8.333], [8.181, 7.773, 7.822], [7.981, 8.925, 5.455], [2.837, 4.744, 11.711], [6.354, 3.486, 14.922], [8.751, 1.072, 5.178], [9.062, 8.48, 12.055], [6.58, 7.898, 9.954], [1.284, 3.346, 9.97], [3.508, 0.822, 18.115], [7.052, 9.128, 23.393], [5.444, 7.642, 18.315], [8.802, 6.543, 22.294], [5.299, 1.292, 22.291], [3.605, 4.801, 19.635], [5.299, 6.541, 22.295], [9.099, 9.125, 19.507], [7.09, 4.806, 19.592], [5.233, 1.266, 16.252], [5.348, 2.093, 18.372], [3.116, 5.918, 17.978], [1.798, 10.422, 23.762], [8.802, 6.22, 20.149], [0.054, 5.135, 21.815], [1.746, 6.296, 20.171], [0.051, 9.13, 23.394], [1.799, 6.542, 22.298], [0.047, 10.384, 21.81], [1.909, 1.066, 20.196], [3.754, 3.49, 17.928], [3.548, 10.379, 21.807], [0.051, 3.878, 23.396], [7.051, 2.405, 22.004], [1.798, 2.728, 23.819], [3.577, 8.585, 18.149], [6.977, 4.808, 16.233], [0.927, 5.215, 15.464], [8.829, 1.02, 20.24], [8.802, 7.979, 23.821], [8.867, 3.763, 19.431], [5.299, 10.42, 23.764], [7.238, 10.075, 19.659], [0.051, 7.66, 22.004], [1.672, 9.92, 15.04], [6.978, 6.082, 17.975], [8.798, 10.421, 23.768], [3.569, 10.066, 19.749], [8.801, 1.292, 22.293], [3.551, 9.128, 23.392], [0.035, 10.453, 19.739], [1.8, 7.982, 23.822], [5.139, 1.039, 20.146], [5.343, 8.995, 19.896], [7.052, 10.378, 21.808], [3.549, 7.654, 22.006], [2.763, 7.106, 15.46], [8.296, 1.462, 15.565], [4.946, 5.532, 16.163], [2.85, 4.625, 16.236], [0.05, 2.412, 22.001], [1.959, 2.182, 18.284], [5.242, 8.313, 16.068], [7.051, 7.655, 22.004], [8.797, 5.17, 23.765], [1.883, 7.483, 18.473], [0.251, 1.142, 18.125], [8.508, 4.591, 13.462], [5.3, 2.728, 23.818], [3.546, 5.127, 21.812], [10.426, 4.913, 19.792], [5.192, 6.264, 19.955], [7.048, 5.129, 21.81], [3.549, 2.405, 22.004], [5.298, 5.169, 23.768], [3.549, 3.876, 23.395], [8.802, 2.729, 23.821], [1.797, 1.294, 22.29], [1.731, 3.006, 16.497], [5.3, 7.979, 23.818], [7.05, 3.876, 23.393], [1.8, 5.171, 23.774], [1.26, 0.41, 12.957], [0.194, 5.826, 17.958], [9.446, 6.861, 15.904], [1.979, 2.64, 13.019], [0.886, 8.075, 15.039], [6.539, 1.519, 14.719], [8.764, 2.192, 17.677], [7.444, 8.895, 12.23], [4.784, 6.945, 14.696], [7.001, 8.75, 18.092], [1.661, 9.056, 19.731], [1.672, 3.759, 19.545], [8.836, 7.561, 18.03], [10.175, 9.433, 12.612], [7.177, 2.997, 11.405], [10.335, 3.584, 13.552], [9.018, 4.334, 16.434], [3.662, 10.023, 16.196], [6.993, 0.952, 18.304], [6.74, 3.535, 17.786]]}, "structure_after_r2SCAN": {"cell_angstrom": [10.5, 10.5, 29.0], "elements": "Si O Si Si Si O O O O Si O O Si O O O O O Si O O Si O O Si Si O Si O Si O O O O Si O O Si O Si O O O Si Si O Si Si Si O Si O O O Si O O O O O O O O Si O O O O O Si O O O Hf Hf Hf Hf Hf Hf O Hf O Hf O O O O O Hf Hf O O O O Hf O O O Hf O O O O O Hf O O O O Hf Hf Hf Hf O O O O O O O O Hf O Hf O O O Hf O O O O Hf O O O O Hf O Hf O O Hf O Ca O O O Po Po Ca O Po O O O Ca O O Po O Ca O O", "tags": "11110110001110111110001100100110001001000111100100111100011001000011011112122121111121212221122221111212121121221211221111211221112211222222122211111111111111111111", "positions_angstrom": [[7.857, 6.145, 13.271], [9.06, 7.173, 12.908], [6.333, 7.839, 11.492], [2.263, 7.253, 9.462], [8.864, 7.868, 6.337], [9.553, 2.123, 12.205], [1.328, 6.04, 9.979], [5.533, 2.681, 6.674], [7.373, 4.471, 6.034], [2.384, 2.802, 8.89], [5.124, 3.71, 19.628], [9.273, 3.709, 10.136], [3.202, 3.679, 12.782], [10.433, 10.126, 8.565], [4.56, 10.067, 10.409], [8.724, 1.218, 9.804], [9.088, 8.17, 10.379], [3.004, 1.512, 9.65], [8.004, 7.476, 9.384], [9.747, 3.645, 5.385], [7.304, 3.575, 8.478], [9.928, 2.061, 5.765], [3.377, 4.477, 14.174], [6.885, 6.39, 14.571], [4.35, 5.27, 8.794], [6.373, 3.944, 7.185], [2.538, 8.353, 10.609], [0.784, 9.171, 7.553], [3.167, 4.187, 8.675], [9.948, 5.547, 16.177], [0.287, 4.82, 12.051], [6.188, 0.344, 5.655], [8.029, 0.079, 7.501], [1.421, 7.861, 8.238], [1.385, 4.689, 10.858], [2.064, 2.247, 7.426], [4.922, 0.519, 8.008], [5.62, 3.317, 10.918], [10.311, 8.581, 6.416], [8.949, 4.845, 6.167], [3.718, 6.763, 8.874], [0.496, 8.432, 16.875], [6.758, 6.369, 12.063], [8.531, 4.517, 8.996], [4.491, 0.875, 9.507], [1.906, 10.106, 6.87], [2.13, 1.106, 6.293], [8.632, 2.442, 10.898], [5.07, 1.144, 6.508], [5.334, 5.141, 7.526], [3.691, 9.161, 11.444], [4.804, 8.052, 11.944], [5.454, 2.068, 9.919], [8.042, 5.891, 9.611], [7.746, 10.481, 5.895], [3.649, 1.097, 5.71], [9.071, 6.394, 5.662], [5.234, 4.7, 10.111], [4.643, 3.09, 12.224], [9.815, 1.931, 7.394], [0.899, 1.515, 5.294], [3.12, 9.929, 12.683], [9.45, 4.824, 7.724], [9.256, 0.728, 8.333], [8.181, 7.773, 7.822], [7.981, 8.925, 5.455], [2.827, 4.742, 11.599], [6.175, 3.585, 14.653], [8.751, 1.072, 5.178], [8.97, 8.54, 11.992], [6.516, 7.907, 9.883], [1.25, 3.335, 9.936], [3.302, 0.834, 17.835], [6.819, 9.133, 23.125], [5.226, 7.661, 18.051], [8.569, 6.549, 22.026], [5.067, 1.297, 22.024], [3.38, 4.819, 19.396], [5.067, 6.546, 22.027], [8.867, 9.137, 19.262], [6.879, 4.822, 19.358], [5.033, 1.359, 15.948], [5.128, 2.111, 18.122], [2.848, 5.929, 17.723], [1.566, 10.428, 23.494], [8.578, 6.231, 19.882], [-0.178, 5.14, 21.547], [1.528, 6.301, 19.915], [-0.182, 9.135, 23.126], [1.567, 6.547, 22.03], [-0.185, 10.389, 21.542], [1.686, 1.081, 19.912], [3.524, 3.5, 17.686], [3.316, 10.384, 21.54], [-0.182, 3.883, 23.128], [6.819, 2.41, 21.736], [1.566, 2.734, 23.551], [3.345, 8.591, 17.886], [6.808, 4.846, 16.036], [0.727, 5.215, 15.221], [8.602, 1.038, 19.951], [8.569, 7.984, 23.553], [8.647, 3.778, 19.188], [5.067, 10.425, 23.496], [7.004, 10.093, 19.396], [-0.181, 7.666, 21.736], [1.444, 10.057, 14.884], [6.791, 6.112, 17.752], [8.566, 10.426, 23.5], [3.345, 10.075, 19.483], [8.569, 1.298, 22.025], [3.318, 9.133, 23.124], [-0.198, 10.458, 19.478], [1.568, 7.987, 23.554], [4.911, 1.049, 19.878], [5.115, 9.005, 19.629], [6.82, 10.383, 21.54], [3.317, 7.659, 21.738], [2.538, 7.223, 15.172], [8.13, 1.585, 15.284], [4.764, 5.589, 16.048], [2.662, 4.62, 16.066], [-0.183, 2.417, 21.733], [1.727, 2.163, 18.022], [5.036, 8.33, 15.823], [6.819, 7.66, 21.737], [8.565, 5.175, 23.497], [1.646, 7.519, 18.238], [0.027, 1.144, 17.85], [8.494, 4.666, 13.42], [5.068, 2.733, 23.55], [3.314, 5.132, 21.544], [10.206, 4.923, 19.539], [4.944, 6.278, 19.677], [6.815, 5.134, 21.542], [3.317, 2.41, 21.736], [5.066, 5.175, 23.5], [3.316, 3.882, 23.127], [8.569, 2.734, 23.553], [1.565, 1.299, 22.022], [1.526, 2.997, 16.209], [5.068, 7.984, 23.55], [6.818, 3.881, 23.125], [1.568, 5.176, 23.507], [1.184, 0.489, 12.788], [0.004, 5.874, 17.713], [9.253, 6.887, 15.664], [1.95, 2.657, 12.952], [0.677, 8.223, 14.85], [6.372, 1.628, 14.464], [8.54, 2.19, 17.463], [7.354, 8.943, 12.15], [4.567, 6.919, 14.533], [6.781, 8.772, 17.827], [1.439, 9.07, 19.5], [1.429, 3.765, 19.254], [8.618, 7.596, 17.774], [10.071, 9.509, 12.55], [7.159, 2.988, 11.405], [10.261, 3.617, 13.558], [8.852, 4.357, 16.24], [3.505, 10.086, 15.89], [6.754, 0.958, 18.025], [6.531, 3.551, 17.542]]}, "run_times": ["melt and quench of 2 cells with the learned potential PET-MAD, 64 runs (164 atoms): 1,978 to 8,835 s each on 4 vCPUs (AMD EPYC, Intel Xeon).", "r²SCAN relaxation, 127 runs (164 atoms): 495 to 2,556 s each on 16 vCPUs (AMD EPYC, Intel Xeon).", "HSE06 single point, 4 runs (164 atoms): 1,406 to 2,789 s each on 16 vCPUs (Intel Xeon)."]}